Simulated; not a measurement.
{"formula": "Li6ReO6", "space_group": "P-1", "property": "orbital make-up of the electronic states", "method": {"name": "r²SCAN, with Löwdin's projections of the states", "program": "our DFT code", "known_error": "In our tests on 61 crystals, our DFT code and VASP agreed within 0.05 eV on a centre and 1 point on a share nine times in ten, but another choice of orbitals often changes a share by 10 to 60% of itself, and typically moves a centre by 0.1 eV, or by 0.3 for an early metal's d and 0.7 for a metal's p."}, "notes": ["Our DFT code projects the states on free atoms' orbitals, made orthogonal by Löwdin's method, and our own script averages over energy, so counts and shares are approximate.", "A shell's centre is the mean energy of the middle 80% of its filled states, over all its element's atoms, and its marks are the means around their 10% and 90% points. Its count includes its share of the bonds, so a formally empty shell has one too.", "What a shell has below the lowest energy that is counted, as in the 2s bands of N, O and F, is left out, so its count can be short.", "Energies are from the valence-band top, and states are counted down to −12 eV. A shell may have gaps between its marks, so its centre is a mean and needn't be a level. Weight in a distant band can pull a mark far out, and the centre too.", "The shares of the highest filled and the lowest empty state are means over any states that are degenerate with them. Those within 0.3 eV can differ, since a flatter band nearby can outweigh that state.", "The rest of the states lies in shells that aren't named, such as most elements' outer s, or in no orbital, as between the atoms. Most metals' empty p shells aren't projected on, so their neighbours' counts and shares take in part of that weight.", "These states are calculated without spin–orbit coupling, which would split Re 5d.", "The remaining notes are on the crystal's structure and ground state.", "The magnetic orders were compared without spin–orbit coupling, which is strong on Re, and can change which is lowest.", "r²SCAN can choose the wrong magnetic order, or give one to a crystal that really has none."], "caution": "The crystal's structure or ground state is in some doubt; see the notes after the results.", "structure": {"cell": {"a": 5.01, "b": 5.06, "c": 5.105, "alpha": 100.94, "beta": 98.07, "gamma": 103.24}, "sites": [["Li", "2i", 0.0936, 0.2905, 0.5797], ["Li", "2i", 0.2785, 0.5926, 0.0932], ["Li", "2i", 0.3952, 0.9085, 0.6862], ["Re", "1a", 0, 0, 0], ["O", "2i", 0.0657, 0.6674, 0.7809], ["O", "2i", 0.2219, 0.9506, 0.3271], ["O", "2i", 0.3184, 0.2193, 0.921]], "relaxed_in": "r²SCAN", "starting_structure": "a calculated one, made by putting other elements into a structure from the Materials Project or the Crystallography Open Database and relaxing it with the learned potential PET-OMat"}, "values": {"filled_shells": {"Re 5d": {"electrons_per_atom": 4.1, "centre_eV": -6.41, "lower_mark_eV": -7.5, "upper_mark_eV": -1.3}, "O 2p": {"electrons_per_atom": 5.1, "centre_eV": -4.45, "lower_mark_eV": -7.0, "upper_mark_eV": -2.8}}, "shares_within_0.3_eV_of_the_valence_band_top_percent": {"Re 5d": 53, "O 2p": 40, "the rest": 6}, "shares_within_0.3_eV_of_the_conduction_band_bottom_percent": {"Re 5d": 57, "O 2p": 37, "the rest": 6}, "shares_of_the_highest_filled_state_percent": {"Re 5d": 52, "O 2p": 44, "the rest": 4}, "shares_of_the_lowest_empty_state_percent": {"Re 5d": 58, "O 2p": 35, "the rest": 7}, "other_spins_edge_below_the_valence_band_top_eV": 2.43, "other_spins_edge_above_the_conduction_band_bottom_eV": 0.35, "top_and_bottom_have_opposite_spins": false}, "ground_state": {"method": "r²SCAN", "program": "our DFT code", "energy_above_hull_meV_per_atom": 21, "magnetic_order": "ferromagnetic", "kind_of_order_is_decided_in_this_method": false}, "notes_on_the_results": {"notes": ["The remaining notes are on the crystal's structure and ground state.", "The crystal's relaxation began in space group R-3 with 13 atoms in the primitive cell, and didn't keep that symmetry.", "The magnetic order is undecided, since the lowest states are too close to rank with confidence.", "The gap depends on the order: in r²SCAN and on the same k-points, another state, with opposed spins and no net moment, has a gap that is 0.14 eV wider.", "Without a U, the gap in r²SCAN of a compound with moments on an open d shell can be several times too narrow."]}, "run_times": {"this_property": ["Our DFT code, r²SCAN single point with density of states (13 atoms, 6×6×6 k-mesh, 1,584-point k-mesh for the density of states, spin-polarised): 67 s on 16 vCPUs (Intel Xeon)."]}}